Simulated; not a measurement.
{"formula": "FeNi3", "space_group": "Pm-3m", "property": "optical response and colour of a metal", "method": {"name": "r²SCAN", "program": "dft", "known_error": "In our tests on 21 metals, its reflectance near 633 nm missed the measured one by 4 percentage points in the median, but by 19 to 28 in copper, TiN and AuAl₂, and in an earlier test by 38 in VN."}, "notes": ["The spectrum is that of independent particles, without local fields or spin–orbit coupling. The free electrons' damping isn't calculated, but taken as 0.1 eV. The transitions between bands are smeared by 0.1 eV, and their lifetimes, which would smooth peaks and dips, are left out.", "A reflectance is a flat surface's at normal incidence, and the colour is that of its mirror reflection in daylight. They and ε are means over polarisations. The film is free-standing and has that mean ε, and the sunlight is AM1.5G. The sphere is far smaller than the wavelength, and a value for a range is a mean over photon energy.", "These are the figures of the magnetic order that is given, and can change much with that order. The plasma energy and colour can be far off if the moments are false.", "The lowest plasmon is taken as the first energy at which ε₁ rises through zero with an ε₂ under 2, or under 5 if that zero is sharp. The strongest peak of energy loss can lie far higher. Over 8 eV ε₁ often grazes zero, so the plasmon can be many eV wide, and another zero could have counted. Its energy hasn't been tested against measurement.", "The remaining notes are on the crystal's structure and ground state.", "r²SCAN can give a metal moments that are too large, or that the real one lacks, and can choose the wrong order."], "values": {"unscreened_plasma_energy_of_free_electrons_eV": 6.76, "lowest_plasmon_eV": 11.56, "interband_onset_eV": null, "reflectance_percent": {"450 nm": 65, "550 nm": 67, "633 nm": 70, "650 nm": 70}, "permittivity_at_633_nm": {"ε1": -15, "ε2": 35}, "interband_ε2": {"0.5 eV": 15, "0.75 eV": 22, "1 eV": 16, "1.25 eV": 28, "1.5 eV": 40, "2 eV": 31, "3 eV": 16, "5 eV": 4.6}, "plasmonic_quality_−ε1/ε2_at_633_nm": 0.43, "colour_CIELAB": {"L*": 86, "a*": 2, "b*": 2, "C*": 2}, "sunlight_absorbed_by_an_opaque_piece_percent": 32, "daylight_through_a_10_nm_film_percent": 15, "absorption_of_a_small_sphere_in_water_um2_per_um3": {"400 to 700 nm": 11, "700 to 1350 nm": 4.0}, "mean_interband_ε2_from_800_to_2500_nm": 25}, "structure": {"cell": {"a": 3.514}, "sites": [["Fe", "1a", 0, 0, 0], ["Ni", "3c", 0, 0.5, 0.5]], "relaxed_in": "r²SCAN", "starting_structure": "a measured one from the Crystallography Open Database"}, "ground_state": {"method": "r²SCAN", "program": "dft", "energy_above_hull_meV_per_atom": 0, "magnetic_order": "ferromagnetic"}, "notes_on_the_results": {"notes": ["The mean ε₁ first rises through zero at 1.12 eV, but with an ε₂ of 25 that is too damped to count as a plasmon. The lowest zero that is sharp, or has little loss, is the plasmon at 11.56 eV.", "Up to 8 eV, the mean ε₂ of the transitions between bands has local peaks of 24 at 0.7 eV, 42 at 1.6 eV and 5.6 at 6.6 eV. It is already over 1 at 0.3 eV, the lowest energy that is looked at, so no onset is given. A clear window, in which it stays under 1 just above the plasmon, is looked for only where the plasmon lies under 5 eV.", "The absorption of a small sphere of it in water has no strong, clear peak between 0.5 and 5 eV, but rises to 113 μm² per μm³ by 5 eV. The sphere's plasmon needs ε₁ near −3.5 and a small ε₂."]}, "run_times": {"this_property": ["r²SCAN single point with independent-particle optics (4 atoms, 5,324 k-points, 36 empty bands, spin-polarised): 19 min on 4 vCPUs (AMD EPYC)."]}}